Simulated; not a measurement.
{"formula": "V2CoPt6", "space_group": "Fmmm", "property": "magnetocrystalline anisotropy and orbital moments", "method": {"name": "r²SCAN with spin–orbit coupling, in the projected form, by second variation, summed by tetrahedra", "program": "dft", "known_error": "On 20 ferromagnetic metals in our tests, given their measured structures and orders, it had the measured easy direction for 16 and the anisotropy constant within a factor of two for 10, but another order can reverse its sign. r²SCAN has no unique form for spins that can tilt. On 60 random magnets with small cells, in the DFT code but with smearing, older PAW data and coarser k-meshes, the spin–orbit part in its multicollinear form, which we trust less, differed from the projected form's by a median of 21%, and had the other sign for 6. In the projected form, second variation came within 10% of self-consistent runs for 56 of the 58 of those that had both."}, "notes": ["In the calculated order, spins are opposed in all of the Co–V pairs at 2.69 Å and in none of the V–V pairs at 2.83 Å. The real crystal's pattern can be another.", "With so heavy an element, second variation can be a third off a self-consistent result.", "The anisotropy is for 0 K, and includes the dipolar energy. We haven't tested the orbital moments against measurements.", "An element's sites are numbered as they come in the structure.", "The remaining notes are on the crystal's structure and ground state.", "r²SCAN puts the magnetic metals Cr, Fe and Co too low in energy beside many of their compounds, so one that has been made can seem unstable, most of all where that element is among its competing phases.", "r²SCAN can give a metal moments that are too large, or that the real one lacks, and can choose the wrong order."], "structure": {"cell": {"a": 3.866, "b": 11.538, "c": 11.613}, "sites": [["V", "8i", 0, 0, 0.3388], ["Co", "4a", 0, 0, 0], ["Pt", "8h", 0, 0.3416, 0], ["Pt", "16m", 0, 0.1547, 0.1674]], "relaxed_in": "r²SCAN", "starting_structure": "a calculated one from the Alexandria database"}, "values": {"anisotropy_constant_MJ_per_m3": 4.31, "anisotropy_energy_meV_per_magnetic_atom": 1.2, "easy_axis": "a", "hard_axis": "b", "direction_is_clear_of_the_k_point_error": true, "orbital_moments_μB": {"spins along a": {"V": 0.082, "Co": -0.006, "Pt1": 0.042, "Pt2": 0.02}, "spins along c": {"V": 0.074, "Co": -0.001, "Pt1": 0.033, "Pt2": 0.03}}}, "ground_state": {"method": "r²SCAN", "program": "dft", "energy_above_hull_meV_per_atom": 4, "magnetic_order": "antiferromagnetic"}, "notes_on_the_results": {"notes": ["Spin–orbit coupling is added to the collinear state by second variation. In r²SCAN the spin moments within atomic spheres are V ±1.22, Co ±2.00, Pt1 ±0.07 μB. The magnetic atoms are taken to be those of V and Co.", "The easiest direction is a. Spins along c cost 1.16 meV per magnetic atom more, and along b, the hardest, 2.50. The barrier between the first two is K = 4.31 MJ/m³, to within about 0.19 from the k-points and how they are summed.", "In meV per magnetic atom, the energy along c less that along a is made of +1.05 from spin–orbit coupling in second variation with smearing, +0.10 from removing the smearing and +0.01 from the dipolar fields between the atoms (without a sample's shape). Half the change in each element's spin–orbit energy is V −0.02, Co −0.08, Pt +0.88. That splits what two elements cause together equally between them, and would add up to the first part if second order were exact.", "Orbital moments are means over a site's atoms, projected on orthogonalised (Löwdin) atomic orbitals, in second variation, and positive where parallel to the atom's spin.", "The dipolar part is summed over the spin density of the run without spin–orbit coupling. It leaves out each atom's field on itself, taking an atom to be all the points that lie nearest to it.", "In its projected form, r²SCAN sees the spin density only along the direction that is being tested, so a tilt of the spins away from that direction has no exchange field.", "The finest k-mesh has 1,536 points. The directions' energies are summed on it by tetrahedra, which have no smearing but converge more slowly with the k-mesh. The density, the spin and orbital moments and the elements' shares have a Gaussian smearing of 0.1 eV. The PAW data and the cutoff, of 627 eV, are the defaults of the DFT code."]}, "run_times": {"this_property": ["r²SCAN single point (18 atoms, 192 k-points, spin-polarised): 43 s on 16 vCPUs (Intel Xeon).", "NumPy and SciPy, dipolar sum over the spin density: 9 s on 16 vCPUs (Intel Xeon).", "r²SCAN single point with force-theorem magnetic anisotropy, continued from the converged state, 2 runs (18 atoms, 192 k-points, spin-polarised): 3.2 min and 12 min (1,536-point k-mesh for the non-self-consistent bands) on 16 vCPUs (Intel Xeon).", "Together these used 4.4 vCPU-hours."]}}